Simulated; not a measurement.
{"formula": "CuRhS2", "space_group": "P2_1/m", "property": "effective masses", "method": {"name": "r²SCAN without spin–orbit coupling or phonons, as the bare bands' conductivity masses, averaged over each edge's carriers at 300 K", "program": "The DFT code and BoltzTraP2 26.3.1", "known_error": "We have no test on the edges of a gap that may lie between d levels, whose masses depend strongly on the functional."}, "notes": ["A carrier's mass is the harmonic mean over directions.", "The distance to the next band is the least at one k-point, among the states within 0.1 eV of the edge.", "Coordinates of k are in the reciprocal axes of the conventional cell.", "The remaining notes are on the crystal's structure and ground state.", "r²SCAN puts Cu's and Ag's filled d levels too high, so such a compound's gap is typically 0.6 to 1.1 eV too narrow, and can close."], "caution": "Some of these results are doubtful; see the notes after them.", "values": {"electron_mass_mₑ": 0.37, "electron_masses_by_direction_mₑ": {"at 6° from the normal to the ab plane": 0.32, "along b": 0.37, "at 6° from a": 0.45}, "electron_density_of_states_mass_mₑ": 1.0, "effective_density_of_conduction_states_at_300_K_per_cm3": 2.6e+19, "conduction_bottom_at": "near k = (0.29, 0.3, −0.4)", "distance_to_the_next_conduction_band_eV": 0.54, "hole_mass_mₑ": 1.7, "hole_masses_by_direction_mₑ": {"at 5° from c": 1.1, "along b": 1.9, "at 5° from the normal to the bc plane": 2.8}, "hole_density_of_states_mass_mₑ": 6.1, "effective_density_of_valence_states_at_300_K_per_cm3": 3.8e+20, "valence_top_at": "near k = (0.35, 0, −0.5)", "distance_to_the_next_valence_band_eV": 0.01}, "structure": {"cell": {"a": 6.137, "b": 3.543, "c": 6.939, "beta": 107.12}, "sites": [["Cu", "2e", 0.1854, 0.25, 0.003], ["Rh", "2e", 0.7501, 0.25, 0.4913], ["S", "2e", 0.1352, 0.25, 0.684], ["S", "2e", 0.3475, 0.25, 0.3221]], "relaxed_in": "r²SCAN", "starting_structure": "a calculated one from the Alexandria database"}, "ground_state": {"method": "r²SCAN", "program": "dft", "energy_above_hull_meV_per_atom": 44, "magnetic_order": "none"}, "notes_on_the_results": {"notes": ["The gap of these bands, 0.85 eV, is well under HSE06's with spin–orbit coupling, 1.60, but HSE06 can overstate the gaps of such compounds, so either may be the nearer.", "A check of the slopes at some points suggests that the interpolation makes the holes about 13% too heavy."]}, "run_times": {"this_property": ["r²SCAN single point with band energies, 2 runs (8 atoms, 160 k-points): 11 s (bands at 2 k-points) and 14 s (bands at 109 k-points) on 4 vCPUs (AMD EPYC).", "r²SCAN single point with band energies, 4 runs (8 atoms, 160 k-points): from 8 s to 11 s (both of those: bands at 320 k-points) on 16 vCPUs (AMD EPYC), summing to 39 s.", "BoltzTraP2, band interpolation and Boltzmann transport (8 atoms, 5 bands, 602 irreducible k-points): 8 s on 4 vCPUs (AMD EPYC).", "Together these used 13 vCPU-minutes."]}}